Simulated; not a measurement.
{"formula": "PdN2F2", "space_group": "C2/m", "property": "effective masses", "method": {"name": "r²SCAN+rVV10 without spin–orbit coupling or phonons, as the bare bands' conductivity masses, averaged over each edge's carriers at 300 K", "program": "The DFT code and BoltzTraP2 26.3.1"}, "notes": ["A carrier's mass is the harmonic mean over directions.", "The distance to the next band is the least at one k-point, among the states within 0.1 eV of the edge.", "Values are capped at 50 mₑ. A heavier mass is only rough, and the interpolation's noise can make it far too light.", "Coordinates of k are in the reciprocal axes of the conventional cell."], "caution": "Some of these results are doubtful; see the notes after them.", "structure": {"cell": {"a": 7.468, "b": 3.037, "c": 6.966, "beta": 90.06}, "sites": [["Pd", "2a", 0, 0, 0], ["N", "4i", 0.0574, 0, 0.4513], ["F", "4i", 0.3711, 0, 0.1271]], "relaxed_in": "r²SCAN+rVV10", "starting_structure": "a calculated one from the Alexandria database"}, "values": {"electron_mass_mₑ": 13, "electron_masses_by_direction_mₑ": {"along b": 5.9, "along a": 15, "along c": "over 50"}, "electron_density_of_states_mass_mₑ": 20, "effective_density_of_conduction_states_at_300_K_per_cm3": 2.3e+21, "conduction_bottom_at": "near k = (1, 0.37, −0.5)", "distance_to_the_next_conduction_band_eV": 2.71, "hole_mass_mₑ": 3.4, "hole_masses_by_direction_mₑ": {"along a": 1.8, "along b": 3.3, "along c": "over 50"}, "hole_density_of_states_mass_mₑ": 4.9, "effective_density_of_valence_states_at_300_K_per_cm3": 2.7e+20, "valence_top_at": "zone-boundary point k = (0, 0, 0.5)", "distance_to_the_next_valence_band_eV": 0.34}, "ground_state": {"method": "r²SCAN+rVV10", "program": "dft", "energy_above_hull_meV_per_atom": 128, "magnetic_order": "none"}, "notes_on_the_results": {"notes": ["Electrons, whose edge lies at a point near k = (1, 0.37, −0.5): 5.88 mₑ along b, 14.9 along a and 910 along c, with a harmonic mean of 12.6. Their density-of-states mass, with all bands and valleys, is 20.1 mₑ. At the edge's own wavevector, the next band lies 3.21 eV higher. Among the states within 0.1 eV of the edge, that vertical distance falls to about 2.71 eV.", "Holes, whose edge lies at the zone-boundary point k = (0, 0, 0.5): 1.77 mₑ along a, 3.34 along b and 120 along c, with a harmonic mean of 3.44. Their density-of-states mass, with all bands and valleys, is 4.87 mₑ. At the edge's own wavevector, the next band lies 0.43 eV lower. Among the states within 0.1 eV of the edge, that vertical distance falls to about 0.34 eV.", "The gap of these bands, 1.09 eV, is well under HSE06's with spin–orbit coupling, 3.03, so their edges may be other states than the real ones, or have other shapes.", "The remaining notes are on the crystal's structure and ground state.", "The crystal's relaxation began in space group P-1 with 5 atoms in the primitive cell, and ended within 0.03 Å of the higher symmetry of space group C2/m.", "In our tests on compounds of Rh, Ir, Pd, Pt or Au with oxygen or a halogen, so narrow a gap in r²SCAN+rVV10 was typically 45 to 65% narrower than HSE06's, which may itself be too wide."], "on_the_method": {"known_error": "We have no test on bands as narrow as its electrons' and holes', whose masses depend strongly on the functional, and whose real carriers often hop as small polarons."}}, "run_times": {"this_property": ["r²SCAN+rVV10 single point with band energies, 3 runs (5 atoms, 140 k-points): from 5 s (bands at 325 k-points) to 6 s (bands at 320 k-points) on 16 vCPUs (AMD EPYC), summing to 16 s.", "r²SCAN+rVV10 single point with band energies, 3 runs (5 atoms, 140 k-points): from 6 s (bands at 1 k-point) to 9 s (bands at 267 k-points) on 4 vCPUs (AMD EPYC), summing to 24 s.", "BoltzTraP2, band interpolation and Boltzmann transport (5 atoms, 3 bands, 859 irreducible k-points): 26 s on 4 vCPUs (Intel Xeon).", "Together these used 7.6 vCPU-minutes."]}}